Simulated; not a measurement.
{"formula": "Tl2(C2H2O4)(C2O4)", "space_group": "P2_1/c", "property": "electric field gradients and quadrupole couplings", "method": {"name": "r²SCAN+rVV10", "program": "dft", "known_error": "In our tests on 74 crystals, 83 quadrupole couplings of various elements lay typically 10% from the measured ones, and within 25% four times in five, though small ones can be far off."}, "notes": ["The gradients are for atoms at rest. Vzz is the tensor's principal value of largest size. A coupling is the size of eQVzz/h, for the isotope's tabulated quadrupole moment Q (Stone, IAEA, INDC(NDS)-0833, 2021). A site's number counts its element's sites in the structure's order.", "Spin–orbit coupling is left out, which can move the gradients at and beside Tl. In our tests it moved some heavy elements' by next to nothing, and Bi's in Bi₂Se₃ by over half.", "We haven't compared a gradient at Tl with measurement, so the known error doesn't cover it.", "Our tests had no ²H. Where water or a CH₃, NH₃ or NH₄ group turns, a measured coupling is an average, and can be far smaller.", "The remaining notes are on the crystal's structure and ground state.", "The gap in r²SCAN+rVV10 is typically 20 to 30% too narrow, by our tests."], "caution": "Some of these results are doubtful; see the notes after them.", "values": {"sites": {"Tl": {"Vzz_1e21_V_per_m2": -6.87, "asymmetry": 0.88}, "H": {"Vzz_1e21_V_per_m2": 2.0, "asymmetry": 0.1, "isotope": "2H", "quadrupole_coupling_size_MHz": 0.138, "highest_NQR_line_MHz": 0.107}, "C1": {"Vzz_1e21_V_per_m2": 3.84, "asymmetry": 0.35}, "C2": {"Vzz_1e21_V_per_m2": 3.44, "asymmetry": 0.72}, "O1": {"Vzz_1e21_V_per_m2": -13.4, "asymmetry": 0.27, "Vzz_axis": "at 90° to its shortest bond (to C)", "isotope": "17O", "quadrupole_coupling_size_MHz": 8.31, "highest_NQR_line_MHz": 2.46}, "O2": {"Vzz_1e21_V_per_m2": -11.7, "asymmetry": 0.65, "Vzz_axis": "at 87° to its shortest bond (to C)", "isotope": "17O", "quadrupole_coupling_size_MHz": 7.24, "highest_NQR_line_MHz": 2.03}, "O3": {"Vzz_1e21_V_per_m2": 12.1, "asymmetry": 0.1, "Vzz_axis": "along a", "isotope": "17O", "quadrupole_coupling_size_MHz": 7.51, "highest_NQR_line_MHz": 2.25}, "O4": {"Vzz_1e21_V_per_m2": -15.0, "asymmetry": 0.02, "Vzz_axis": "at 90° to its shortest bond (to C)", "isotope": "17O", "quadrupole_coupling_size_MHz": 9.29, "highest_NQR_line_MHz": 2.79}}}, "structure": {"cell": {"a": 10.292, "b": 6.253, "c": 6.119, "beta": 94.35}, "sites": [["Tl", "4e", 0.1979, 0.0443, 0.4504], ["H", "4e", 0.2989, 0.571, 0.4359], ["C", "4e", 0.0567, 0.5493, 0.4406], ["C", "4e", 0.4907, 0.5881, 0.4114], ["O", "4e", 0.0306, 0.6816, 0.2915], ["O", "4e", 0.1697, 0.0157, 0.0063], ["O", "4e", 0.371, 0.65, 0.3614], ["O", "4e", 0.4173, 0.164, 0.1749]], "relaxed_in": "r²SCAN+rVV10", "starting_structure": "a calculated one from the Materials Project"}, "ground_state": {"method": "r²SCAN+rVV10", "program": "dft", "energy_above_hull_meV_per_atom": 81, "magnetic_order": "none"}, "notes_on_the_results": {"notes": ["By Löwdin's projections, O1's p orbital along the axis of Vzz holds 1.81 electrons, and the two across it 1.49 each on average; O3's p orbital along the axis of Vzz holds 1.37 electrons, and the two across it 1.72 each on average; O4's p orbital along the axis of Vzz holds 1.82 electrons, and the two across it 1.46 each on average. These counts move charge from anions to cations, so they compare only between sites with like neighbours, and to about 0.03 electron. In our tests such counts followed large changes of a gradient, but not always those of about 10%.", "Where the asymmetry is near 1, Vzz's sign and axis say little."]}, "run_times": {"this_property": ["r²SCAN+rVV10 single point with electric field gradients (32 atoms, 96 k-points): 13 s on 16 vCPUs (AMD EPYC).", "r²SCAN+rVV10 single point (32 atoms, 96 k-points): 19 s on 16 vCPUs (AMD EPYC).", "Together these used 8.5 vCPU-minutes."]}}